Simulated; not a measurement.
{"formula": "Nb2C", "space_group": "P-3m1", "property": "plasma frequency and Fermi velocity", "method": {"name": "r²SCAN", "program": "The DFT code and BoltzTraP2 26.3.1", "known_error": "In our tests on 28 metals, its plasma frequencies missed the measured ones by 13% in the median and were mostly too high, most of all in the magnets Fe and FeSn, at 1.7 and 2.6 times the measured."}, "notes": ["BoltzTraP2 interpolated the bands from 1480 irreducible k-points. The sums over the Fermi surface are at 300 K, without spin–orbit coupling. The plasma frequency is Drude's, unscreened. All electrons are taken to have one mean free path λ, which isn't calculated. Correlations that make electrons heavier are left out.", "The remaining notes are on the crystal's structure and ground state.", "A real form can lie above another if it is made at high pressure or temperature. DFT can also misrank two forms, as r²SCAN puts rutile above anatase, and hcp Co above bcc."], "caution": "Some of these results are doubtful; see the notes after them.", "structure": {"cell": {"a": 3.133, "c": 4.983}, "sites": [["Nb", "2d", "1/3", "2/3", 0.2504], ["C", "1a", 0, 0, 0]], "relaxed_in": "r²SCAN", "starting_structure": "a calculated one from the Materials Project"}, "values": {"plasma_frequency_eV": 3.1, "rms_fermi_velocity_1e5_m_per_s": 4.51, "resistivity_times_mean_free_path_1e-16_ohm_m2": 25.4, "lowest_plasma_frequency_eV": 3.01, "highest_plasma_frequency_eV": 3.28, "resistivity_times_mean_free_path_along_best_axis_1e-16_ohm_m2": 23.1, "resistivity_times_mean_free_path_along_worst_axis_1e-16_ohm_m2": 26.7}, "ground_state": {"method": "r²SCAN", "program": "dft", "energy_above_hull_meV_per_atom": 11, "magnetic_order": "none"}, "notes_on_the_results": {"notes": ["The plasma frequency is 3.01 eV in the ab plane and 3.28 along c, with a root mean square of 3.10.", "The resistivity times λ is 26.7 × 10⁻¹⁶ Ω m² in the ab plane and 23.1 along c, with a harmonic mean of 25.4.", "These figures aren't quite converged: between the two densest k-meshes that were used, the lowest, the middle and the highest plasma frequency differ by 0.15, 0.15 and 0.15 eV, and their root mean square by 5%.", "The remaining notes are on the crystal's structure and ground state.", "The crystal lies 11 meV per atom above another structure of this formula, one from the Materials Project in space group Pnma."]}, "run_times": {"this_property": ["r²SCAN single point with band energies, 5 runs (3 atoms, 1,352 k-points): from 3 s (bands at 523 k-points) to 14 s (bands at 1,480 k-points) on 4 vCPUs (AMD EPYC), summing to 33 s.", "BoltzTraP2, band interpolation and Boltzmann transport, 3 runs (3 atoms, 3 bands): from 7 s (523 irreducible k-points) to 14 s (1,480 irreducible k-points) on 4 vCPUs (AMD EPYC), summing to 29 s.", "Together these used 4.1 vCPU-minutes."]}}